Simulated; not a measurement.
{"formula": "C13H7Cl3O3", "space_group": "P-1", "property": "orbital make-up of the electronic states", "method": {"name": "r²SCAN+rVV10, with Löwdin's projections of the states", "program": "our DFT code", "known_error": "In our tests on 61 crystals, our DFT code and VASP agreed within 0.05 eV on a centre and 1 point on a share nine times in ten, but another choice of orbitals often changes a share by 10 to 60% of itself, and typically moves a centre by 0.1 eV, or by 0.3 for an early metal's d and 0.7 for a metal's p."}, "notes": ["Our DFT code projects the states on free atoms' orbitals, made orthogonal by Löwdin's method, and our own script averages over energy, so counts and shares are approximate.", "A shell's centre is the mean energy of the middle 80% of its filled states, over all its element's atoms, and its marks are the means around their 10% and 90% points. Its count includes its share of the bonds, so a formally empty shell has one too.", "Energies are from the valence-band top, and states are counted down to −12 eV. A shell may have gaps between its marks, so its centre is a mean and needn't be a level. Weight in a distant band can pull a mark far out, and the centre too.", "The shares of the highest filled and the lowest empty state are means over any states that are degenerate with them. Those within 0.3 eV can differ, since a flatter band nearby can outweigh that state.", "The rest of the states lies in shells that aren't named, such as most elements' outer s, or in no orbital, as between the atoms.", "The remaining notes are on the crystal's structure and ground state.", "In a crystal of molecules, the gap in r²SCAN+rVV10 was typically 35 to 45% narrower than by G₀W₀ in our tests."], "caution": "Some of these results are doubtful; see the notes after them.", "structure": {"cell": {"a": 5.792, "b": 9.211, "c": 11.893, "alpha": 108.19, "beta": 99.18, "gamma": 93.31}, "sites": [["C", "2i", 0.0559, 0.4911, 0.3075], ["C", "2i", 0.076, 0.7073, 0.4896], ["C", "2i", 0.0891, 0.9216, 0.6717], ["C", "2i", 0.134, 0.0462, 0.3762], ["C", "2i", 0.1496, 0.2592, 0.5592], ["C", "2i", 0.1634, 0.471, 0.7401], ["C", "2i", 0.1579, 0.3615, 0.2333], ["C", "2i", 0.1735, 0.5807, 0.4208], ["C", "2i", 0.1923, 0.8012, 0.6061], ["C", "2i", 0.2245, 0.7048, 0.8935], ["C", "2i", 0.2506, 0.1344, 0.4888], ["C", "2i", 0.2659, 0.3502, 0.6756], ["C", "2i", 0.3211, 0.771, 0.0301], ["H", "2i", 0.1781, 0.9933, 0.7609], ["H", "2i", 0.2125, 0.9505, 0.3228], ["H", "2i", 0.3175, 0.7703, 0.8481], ["H", "2i", 0.3429, 0.5525, 0.4566], ["H", "2i", 0.3633, 0.7753, 0.6422], ["H", "2i", 0.4221, 0.1106, 0.526], ["H", "2i", 0.4349, 0.3252, 0.7145], ["O", "2i", 0.0186, 0.2772, 0.1253], ["O", "2i", 0.2681, 0.5516, 0.8563], ["O", "2i", 0.3532, 0.3268, 0.2567], ["Cl", "2i", 0.1707, 0.6694, 0.1078], ["Cl", "2i", 0.2783, 0.9677, 0.0824], ["Cl", "2i", 0.3767, 0.252, 0.9462]], "relaxed_in": "r²SCAN+rVV10", "starting_structure": "a measured one from the Crystallography Open Database"}, "values": {"filled_shells": {"C 2p": {"electrons_per_atom": 2.6, "centre_eV": -5.39, "lower_mark_eV": -10.0, "upper_mark_eV": -1.3}, "H 1s": {"electrons_per_atom": 0.7, "centre_eV": -5.98, "lower_mark_eV": -10.0, "upper_mark_eV": -2.9}, "O 2p": {"electrons_per_atom": 4.4, "centre_eV": -4.7, "lower_mark_eV": -9.6, "upper_mark_eV": -1.7}, "Cl 3p": {"electrons_per_atom": 5.0, "centre_eV": -3.48, "lower_mark_eV": -7.2, "upper_mark_eV": -2.0}}, "shares_within_0.3_eV_of_the_valence_band_top_percent": {"C 2p": 90, "O 2p": 8, "Cl 3p": 1, "the rest": 1}, "shares_within_0.3_eV_of_the_conduction_band_bottom_percent": {"C 2p": 83, "O 2p": 12, "the rest": 4}, "shares_of_the_highest_filled_state_percent": {"C 2p": 88, "O 2p": 10, "Cl 3p": 1, "the rest": 1}, "shares_of_the_lowest_empty_state_percent": {"C 2p": 84, "O 2p": 12, "the rest": 4}}, "ground_state": {"method": "r²SCAN+rVV10", "program": "our DFT code", "energy_above_hull_meV_per_atom": 272, "magnetic_order": "none"}, "notes_on_the_results": {"notes": ["What a shell has below the lowest energy that is counted, as in the 2s bands of N, O and F, is left out, so its count can be short. That limit may run through a band here, so the marks and centres of H 1s may depend on it."]}, "run_times": {"this_property": ["Our DFT code, r²SCAN+rVV10 single point with density of states (52 atoms, 45 k-points, 350-point k-mesh for the density of states): 1.7 min on 16 vCPUs (AMD EPYC)."]}}